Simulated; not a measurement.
{"formula": "Pt7Ag3", "space_group": "Amm2", "property": "electric field gradients and quadrupole couplings", "method": {"name": "r²SCAN", "program": "dft", "known_error": "In our tests on 74 crystals, 83 quadrupole couplings of various elements lay typically 10% from the measured ones, and within 25% four times in five, though small ones can be far off."}, "notes": ["Spin–orbit coupling is left out, which can move the gradients at and beside Pt. In our tests it moved some heavy elements' by next to nothing, and Bi's in Bi₂Se₃ by over half."], "caution": "Some of these results are doubtful; see the notes after them.", "values": {"sites": null}, "structure": {"cell": {"a": 4.01, "b": 3.976, "c": 19.75}, "sites": [["Pt", "2a", 0, 0, 0], ["Pt", "2a", 0, 0, 0.1967], ["Pt", "2a", 0, 0, 0.399], ["Pt", "2a", 0, 0, 0.5974], ["Pt", "2b", 0.5, 0, 0.101], ["Pt", "2b", 0.5, 0, 0.2955], ["Pt", "2b", 0.5, 0, 0.6979], ["Ag", "2a", 0, 0, 0.7989], ["Ag", "2b", 0.5, 0, 0.498], ["Ag", "2b", 0.5, 0, 0.8977]], "relaxed_in": "r²SCAN", "starting_structure": "a calculated one from the Alexandria database"}, "ground_state": {"method": "r²SCAN", "program": "dft", "energy_above_hull_meV_per_atom": 73, "magnetic_order": "none", "kind_of_order_is_decided_in_this_method": false}, "notes_on_the_results": {"notes": ["The gradients are for atoms at rest. Vzz is the tensor's principal value of largest size, in 10²¹ V/m², and η its asymmetry. A site's number counts its element's sites in the structure's order. None is given as a value, since a gradient at Pt didn't settle.", "At Pt1, Vzz = +1.39 along c and η = 0.70. A coarser mesh of k-points changes it by 5%.", "At Pt2, Vzz = +1.60 along c and η = 0.18. A coarser mesh of k-points changes it by 9%.", "At Pt3, Vzz = −1.71 along a and η = 0.76. A coarser mesh of k-points changes it by 7%.", "At Pt4, Vzz = +3.34 along b and η = 0.20. A coarser mesh of k-points changes it by 6%.", "The gradient at Pt5 didn't settle, since its Vzz of about +0.25 changes by 0.15 on a coarser mesh of k-points.", "At Pt6, Vzz = −2.21 along b and η = 0.38.", "At Pt7, Vzz = −3.59 along c and η = 0.43. A coarser mesh of k-points changes it by 5%.", "By Löwdin's projections, Pt4's d orbitals hold 9.00 electrons, and dxy + dx²−y² − (dxz + dyz)/2 − dz² is +0.11, with z along the axis of Vzz; Pt6's d orbitals hold 9.10 electrons, and dxy + dx²−y² − (dxz + dyz)/2 − dz² is −0.11, with z along the axis of Vzz; Pt7's d orbitals hold 9.00 electrons, and dxy + dx²−y² − (dxz + dyz)/2 − dz² is −0.05, with z along the axis of Vzz. These counts move charge from anions to cations, so they compare only between sites with like neighbours, and to about 0.03 electron. A positive imbalance makes Vzz more positive, but uneven p orbitals, which aren't counted, often outweigh it.", "Vzz at other sites: Ag1 +2.05, Ag2 −2.58, Ag3 +2.43.", "At another element's site that isn't called unsure, a coarser mesh of k-points may change the gradient by up to a quarter, or by 0.04 × 10²¹ V/m² where it is small."]}, "run_times": {"this_property": ["r²SCAN single point with electric field gradients, 2 runs (10 atoms, 800 eV cutoff): 2.1 min (1,404 k-points) and 3.8 min (2,520 k-points) on 16 vCPUs (Intel Xeon).", "r²SCAN single point (10 atoms, 560 k-points): 2.9 min on 4 vCPUs (Intel Xeon).", "Together these used 1.8 vCPU-hours."]}}